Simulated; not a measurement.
{"formula": "Ge3SeS2", "space_group": "P2_1/m", "property": "orbital make-up of the electronic states", "method": {"name": "r²SCAN+rVV10, with Löwdin's projections of the states", "program": "our DFT code", "known_error": "In our tests on 61 crystals, our DFT code and VASP agreed within 0.05 eV on a centre and 1 point on a share nine times in ten, but another choice of orbitals often changes a share by 10 to 60% of itself, and typically moves a centre by 0.1 eV, or by 0.3 for an early metal's d and 0.7 for a metal's p."}, "notes": ["Our DFT code projects the states on free atoms' orbitals, made orthogonal by Löwdin's method, and our own script averages over energy, so counts and shares are approximate.", "A shell's centre is the mean energy of the middle 80% of its filled states, over all its element's atoms, and its marks are the means around their 10% and 90% points. Its count includes its share of the bonds, so a formally empty shell has one too.", "Energies are from the valence-band top, and states are counted down to −17 eV. A shell may have gaps between its marks, so its centre is a mean and needn't be a level. Weight in a distant band can pull a mark far out, and the centre too.", "The shares of the highest filled and the lowest empty state are means over any states that are degenerate with them. Those within 0.3 eV can differ, since a flatter band nearby can outweigh that state.", "The rest of the states lies in shells that aren't named, such as most elements' outer s, or in no orbital, as between the atoms.", "These states are calculated without spin–orbit coupling, which would split Se 4p."], "caution": "The crystal's structure or ground state is in some doubt; see the notes after the results.", "structure": {"cell": {"a": 5.785, "b": 3.664, "c": 12.435, "beta": 98.87}, "sites": [["Ge", "2e", 0.1215, 0.25, 0.1519], ["Ge", "2e", 0.255, 0.25, 0.4931], ["Ge", "2e", 0.3393, 0.25, 0.8312], ["Se", "2e", 0.5227, 0.25, 0.2841], ["S", "2e", 0.7333, 0.25, 0.9491], ["S", "2e", 0.9478, 0.25, 0.6117]], "relaxed_in": "r²SCAN+rVV10", "starting_structure": "a calculated one from the Alexandria database"}, "values": {"filled_shells": {"Ge 4s": {"electrons_per_atom": 1.8, "centre_eV": -7.24, "lower_mark_eV": -11.9, "upper_mark_eV": -1.5}, "Ge 4p": {"electrons_per_atom": 2.0, "centre_eV": null, "lower_mark_eV": null, "upper_mark_eV": -1.7}, "Se 4p": {"electrons_per_atom": 4.3, "centre_eV": -3.48, "lower_mark_eV": -7.6, "upper_mark_eV": -1.4}, "S 3p": {"electrons_per_atom": 4.5, "centre_eV": -3.8, "lower_mark_eV": -7.7, "upper_mark_eV": -1.5}}, "shares_within_0.3_eV_of_the_valence_band_top_percent": {"S 3p": 39, "Se 4p": 26, "Ge 4s": 24, "Ge 4p": 8, "the rest": 2}, "shares_within_0.3_eV_of_the_conduction_band_bottom_percent": {"Ge 4p": 57, "Ge 4s": 15, "S 3p": 10, "Se 4p": 7, "the rest": 11}, "shares_of_the_highest_filled_state_percent": {"S 3p": 45, "Ge 4s": 24, "Se 4p": 24, "Ge 4p": 5, "the rest": 3}, "shares_of_the_lowest_empty_state_percent": {"Ge 4p": 56, "Ge 4s": 18, "S 3p": 9, "Se 4p": 5, "the rest": 12}}, "ground_state": {"method": "r²SCAN+rVV10", "program": "our DFT code", "energy_above_hull_meV_per_atom": 64, "magnetic_order": "none"}, "notes_on_the_results": {"notes": ["Part of Ge 4p lies far down, among the s bands, which pull its lower mark down to −13.4 eV, and can pull its centre too, which comes out at −4.84 eV, so neither is given as a value.", "The remaining notes are on the crystal's structure and ground state.", "At its size, the gap in r²SCAN+rVV10 is typically 20 to 40% too narrow, by our tests, and can be under half the real one."]}, "run_times": {"this_property": ["Our DFT code, r²SCAN+rVV10 single point with density of states (12 atoms, 120 k-points, 750-point k-mesh for the density of states): 23 s on 16 vCPUs (AMD EPYC)."]}}